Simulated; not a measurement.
{"formula": "CrZrSe3", "space_group": "R-3", "property": "orbital make-up of the electronic states", "method": {"name": "r²SCAN, with Löwdin's projections of the states", "program": "our DFT code", "known_error": "In our tests on 61 crystals, our DFT code and VASP agreed within 0.05 eV on a centre and 1 point on a share nine times in ten, but another choice of orbitals often changes a share by 10 to 60% of itself, and typically moves a centre by 0.1 eV, or by 0.3 for an early metal's d and 0.7 for a metal's p."}, "notes": ["Our DFT code projects the states on free atoms' orbitals, made orthogonal by Löwdin's method, and our own script averages over energy, so counts and shares are approximate.", "A shell's centre is the mean energy of the middle 80% of its filled states, over all its element's atoms, and its marks are the means around their 10% and 90% points. Its count includes its share of the bonds, so a formally empty shell has one too.", "Energies are from the Fermi level, and states are counted down to −17 eV. A shell may have gaps between its marks, so its centre is a mean and needn't be a level. Weight in a distant band can pull a mark far out, and the centre too.", "Densities of states are of both spins, and are converged to about 5%, except beside narrow peaks and in dips. Those at the Fermi level are averaged over about 0.1 eV, so beside a steep edge they take in its tail.", "The rest of the states lies in shells that aren't named, such as most elements' outer s, or in no orbital, as between the atoms. Most metals' empty p shells aren't projected on, so their neighbours' counts and shares take in part of that weight.", "These states are calculated without spin–orbit coupling, which would split Se 4p.", "The remaining notes are on the crystal's structure and ground state.", "Without a U, r²SCAN can turn an insulating sulfide or selenide with moments into a metal, as r²SCAN did GaV₄S₈ in our tests, though most such metals had no gap in HSE06 either.", "r²SCAN can give a metal moments that are too large, or that the real one lacks, and can choose the wrong order.", "r²SCAN puts the magnetic metals Cr, Fe and Co too low in energy beside many of their compounds, so this crystal's energy above the hull may be too high."], "caution": "The crystal's structure or ground state is in some doubt; see the notes after the results.", "values": {"filled_shells": {"Cr 3d": {"electrons_per_atom": 4.7, "centre_eV": -2.65, "lower_mark_eV": -4.9, "upper_mark_eV": -1.1}, "Zr 4d": {"electrons_per_atom": 2.8, "centre_eV": null, "lower_mark_eV": null, "upper_mark_eV": -0.6}, "Se 4p": {"electrons_per_atom": 4.6, "centre_eV": -3.68, "lower_mark_eV": -5.5, "upper_mark_eV": -1.8}}, "states_at_the_fermi_level_per_eV_per_atom": 0.25, "mean_states_per_eV_per_atom_in_ranges_from_the_fermi_level": {"−1.5 to 0 eV": 0.24, "−0.3 to 0 eV": 0.26, "0 to 0.3 eV": 0.34, "0 to 1.5 eV": 0.53}, "shares_at_the_fermi_level_percent": {"Cr 3d": 36, "Zr 4d": 32, "Se 4p": 25, "the rest": 7}, "states_at_the_fermi_level_per_eV_per_atom_of_its_element": {"Cr 3d": 0.46, "Zr 4d": 0.41, "Se 4p": 0.1}}, "structure": {"cell": {"a": 6.553, "c": 18.258}, "sites": [["Cr", "6c", 0, 0, 0.1599], ["Zr", "6c", 0, 0, 0.341], ["Se", "18f", 0.0109, 0.3504, 0.4201]], "relaxed_in": "r²SCAN", "starting_structure": "a calculated one from the Alexandria database"}, "ground_state": {"method": "r²SCAN", "program": "our DFT code", "energy_above_hull_meV_per_atom": 57, "magnetic_order": "ferromagnetic"}, "notes_on_the_results": {"notes": ["Part of Zr 4d lies far down, among the s bands, which pull its lower mark down to −9.5 eV, and can pull its centre too, which comes out at −3.58 eV, so neither is given as a value.", "Within 1.5 eV of the Fermi level the density of states, per eV and atom and averaged over about 0.1 eV, is highest (0.74) at +0.45 eV. It stays above half of that from +0.18 to +1.28 eV. Within 1.5 eV of the Fermi level it is lowest (0.008) at −0.90 eV.", "The remaining notes are on the crystal's structure and ground state.", "The Cr ions lie on a symmetry axis and, by a rough count from the net moment, may have their d level partly filled, and no run started from a Jahn–Teller distortion that alternates from ion to ion. So r²SCAN could have missed a gap that needs such a distortion, or an order of the orbitals or charges."]}, "run_times": {"this_property": ["Our DFT code, r²SCAN single point with density of states (10 atoms, 7×7×7 k-mesh, 12×12×12 k-mesh for the density of states, spin-polarised): 68 s on 16 vCPUs (AMD EPYC)."]}}